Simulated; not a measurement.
{"series": "Capture at the levels of C_i in 4H-SiC", "what_changes": "the charge", "about": "These values are gathered from the members' own records, and the series may have further members that aren't given here. A pair of members is compared in the methods that have both. The methods disagree on it if two put it in opposite orders, each by more than any stated margin, and it's otherwise too close to tell if one is within that margin. Signs are counted likewise. A percentage is null where the mean size is within the margin. Agreement between methods doesn't show that they're right.", "quantities": [{"quantity": "the level above the valence band, in eV", "methods_and_checks": ["DFT, in supercells of 120 to 224 sites, with the screened hybrid HSE06, r²SCAN with 1/ε∞ of exact exchange (DD-r²SCAN), the middle-range hybrid HISS and plain r²SCAN. Each has its own band edges and its own curves, along the line between the two charges' minima. A small v is a vacancy. HSE06's levels passed their lab check, missing 55 measured ones, mostly in Si, Ge and GaN, by 0.13 eV on average (10% of the gap), while HISS's and r²SCAN's failed it. HSE06's differences within a host missed by 0.14 eV, nearly their own mean size, its only three in oxides were about 0.4 eV too shallow, and no gate oxide or silicon nitride was checked."], "members": [{"member": "(+2/+1)", "DD-r²SCAN": 1.08, "HISS": 1.17, "r²SCAN": 0.65}, {"member": "(+1/0)", "note": "Its own record has further notes.", "HSE06": 1.56, "DD-r²SCAN": 1.6, "HISS": 1.74, "r²SCAN": 1.16}, {"member": "(-1/-2)", "HSE06": 2.75, "DD-r²SCAN": 2.92, "HISS": 3.14, "r²SCAN": 2.34}]}, {"quantity": "the mean of the two charges' relaxation energies, in eV", "methods_and_checks": ["DFT, in supercells of 120 to 224 sites, with the screened hybrid HSE06, r²SCAN with 1/ε∞ of exact exchange (DD-r²SCAN), the middle-range hybrid HISS and plain r²SCAN. Each has its own band edges and its own curves, along the line between the two charges' minima. A small v is a vacancy. These missed their lab check: 20 in HSE06, mostly in GaN, were too large by 0.17 eV on average (53% of their mean), as an offset and not a factor, though changes within a host were good to 28%."], "members": [{"member": "(+2/+1)", "HSE06": 0.54, "DD-r²SCAN": 0.53, "HISS": 0.6, "r²SCAN": 0.47}, {"member": "(+1/0)", "note": "Its own record has further notes.", "HSE06": 0.48, "DD-r²SCAN": 0.47, "HISS": 0.51, "r²SCAN": 0.42}, {"member": "(-1/-2)", "HSE06": 0.44, "DD-r²SCAN": 0.47, "HISS": 0.53, "r²SCAN": 0.41}], "agreement": {"margin": 0.03, "all methods": {"on_each_member's_sign": {"agree": 3, "disagree": 0}, "on_each_pair's_order": {"disagree": 0}}, "DD-r²SCAN against HSE06": {"on_each_member's_sign": {"agree": 3, "disagree": 0}, "on_each_pair's_order": {"disagree": 0}, "mean_difference": 0.00333, "mean_absolute_difference_as_percent_of_the_mean_size": 3.4, "mean_absolute_difference_in_changes_between_members_as_percent_of_their_mean_size": 40.0}, "HISS against HSE06": {"on_each_member's_sign": {"agree": 3, "disagree": 0}, "on_each_pair's_order": {"disagree": 0}, "mean_difference": 0.06, "mean_absolute_difference_as_percent_of_the_mean_size": 12.3, "mean_absolute_difference_in_changes_between_members_as_percent_of_their_mean_size": 60.0}, "r²SCAN against HSE06": {"on_each_member's_sign": {"agree": 3, "disagree": 0}, "on_each_pair's_order": {"disagree": 0}, "mean_difference": -0.0533, "mean_absolute_difference_as_percent_of_the_mean_size": 11.0, "mean_absolute_difference_in_changes_between_members_as_percent_of_their_mean_size": 40.0}}}, {"quantity": "the classical barrier to capturing an electron, in eV, where the level is in the gap and the curves give one under 2.5", "methods_and_checks": ["DFT, in supercells of 120 to 224 sites, with the screened hybrid HSE06, r²SCAN with 1/ε∞ of exact exchange (DD-r²SCAN), the middle-range hybrid HISS and plain r²SCAN. Each has its own band edges and its own curves, along the line between the two charges' minima. A small v is a vacancy. These missed their lab check: half of 16 in HSE06 were 0.12 to 2.3 eV where the measured activation energy is under 0.09, so a high one doesn't show that the real capture is slow."], "members": [{"member": "(+2/+1)", "note": "HSE06's, HISS's and r²SCAN's rest on an extended curve."}, {"member": "(+1/0)", "note": "Its own record has further notes. DD-r²SCAN's, HISS's and r²SCAN's rest on an extended curve."}, {"member": "(-1/-2)", "HSE06": 0.0, "DD-r²SCAN": 0.01, "HISS": 0.0, "r²SCAN": 0.01}]}, {"quantity": "the classical barrier to capturing a hole, in eV, where the level is in the gap and the curves give one under 2.5", "methods_and_checks": ["DFT, in supercells of 120 to 224 sites, with the screened hybrid HSE06, r²SCAN with 1/ε∞ of exact exchange (DD-r²SCAN), the middle-range hybrid HISS and plain r²SCAN. Each has its own band edges and its own curves, along the line between the two charges' minima. A small v is a vacancy. These missed their lab check: half of 16 in HSE06 were 0.12 to 2.3 eV where the measured activation energy is under 0.09, so a high one doesn't show that the real capture is slow."], "members": [{"member": "(+2/+1)", "r²SCAN": 0.02}, {"member": "(+1/0)", "note": "Its own record has further notes. HSE06's and DD-r²SCAN's rest on an extended curve."}, {"member": "(-1/-2)", "note": "HSE06's is over 2.5."}]}]}